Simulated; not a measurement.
{"formula": "SrLa4Y3Te8", "space_group": "R-3m", "property": "electric field gradients and quadrupole couplings", "method": {"name": "r²SCAN+rVV10", "program": "dft", "known_error": "In our tests on 74 crystals, 83 quadrupole couplings of various elements lay typically 10% from the measured ones, and within 25% four times in five, though small ones can be far off."}, "notes": ["The gradients are for atoms at rest. Vzz is the tensor's principal value of largest size. A coupling is the size of eQVzz/h, for the isotope's tabulated quadrupole moment Q (Stone, IAEA, INDC(NDS)-0833, 2021). A site's number counts its element's sites in the structure's order.", "Spin–orbit coupling is left out, which can move the gradients at and beside Te. In our tests it moved some heavy elements' by next to nothing, and Bi's in Bi₂Se₃ by over half."], "caution": "Some of these results are doubtful; see the notes after them.", "values": {"sites": {"Sr": {"Vzz_1e21_V_per_m2": 0.02}, "La1": {"Vzz_1e21_V_per_m2": -0.85, "asymmetry": 0.0, "Vzz_axis": "along c", "isotope": "139La", "quadrupole_coupling_size_MHz": 4.21, "highest_NQR_line_MHz": 0.903}, "La2": {"Vzz_1e21_V_per_m2": -0.34, "asymmetry": 0.03, "Vzz_axis": "along c", "isotope": "139La", "quadrupole_coupling_size_MHz": 1.69, "highest_NQR_line_MHz": 0.363}, "Y": {"Vzz_1e21_V_per_m2": 0.23, "asymmetry": 0.56}, "Te1": {"Vzz_1e21_V_per_m2": -0.1, "asymmetry": 0.0}, "Te2": {"Vzz_1e21_V_per_m2": -5.78, "asymmetry": 0.01}}}, "structure": {"cell": {"a": 8.936, "c": 22.256}, "sites": [["Sr", "3a", 0, 0, 0], ["La", "3b", 0, 0, 0.5], ["La", "9d", 0.5, 0, 0.5], ["Y", "9e", 0.5, 0, 0], ["Te", "6c", 0, 0, 0.2556], ["Te", "18h", 0.163, 0.837, 0.5874]], "relaxed_in": "r²SCAN+rVV10", "starting_structure": "a calculated one from the Alexandria database"}, "ground_state": {"method": "r²SCAN+rVV10", "program": "dft", "energy_above_hull_meV_per_atom": 32, "magnetic_order": "none"}, "notes_on_the_results": {"notes": ["At La1, a coarser mesh of k-points changes the gradient by 7%.", "At La2, a coarser mesh of k-points changes the gradient by 21%.", "At Sr, Y, Te1 and Te2, a coarser mesh of k-points may change the gradient by up to a quarter, or by 0.04 × 10²¹ V/m² where it is small.", "At Sr the asymmetry comes out as 0.00, and 87Sr's coupling and highest NQR line as 0.111 and 0.018 MHz. Only Vzz is given as a value, and it shows only that the gradient is near zero, since in a metal so small a one may be mostly the k-mesh's noise."]}, "run_times": {"this_property": ["r²SCAN+rVV10 single point with electric field gradients, 2 runs (16 atoms): 18 s (6×6×6 k-mesh) and 23 s (7×7×7 k-mesh) on 16 vCPUs (AMD EPYC)."]}}